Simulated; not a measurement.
{"formula": "Sc4Ru3Sn", "space_group": "R-3m", "property": "Mössbauer parameters", "of": {"nucleus": "99Ru"}, "method": {"name": "r²SCAN", "program": "dft", "known_error": "In our tests its isomer shifts missed 11 measured ones by 0.06 mm/s on average, of a range of 1.9."}, "notes": ["The parameters are for atoms at rest. Velocities are for the γ ray of 89.4 keV. The coupling is eQVzz, for the excited level's tabulated quadrupole moment Q of +231 mb (Stone, IAEA, INDC(NDS)-0833, 2021). A site's number counts its element's sites in the structure's order.", "The isomer shift is against Ru metal, from the density at the nucleus by a straight line that is fitted to the measured shifts of 11 sites. Four of those are complex ions, which we calculated in salts of our own choice. We haven't compared this nucleus's calculated couplings with measured ones.", "Spin–orbit coupling is left out, which can move the gradients at and beside Sn. In our tests it moved some heavy elements' by next to nothing, and Bi's in Bi₂Se₃ by over half."], "values": {"sites": {"Ru1": {"isomer_shift_mm_per_s": -0.18, "quadrupole_coupling_mm_per_s": 0.26, "Vzz_1e21_V_per_m2": 3.31, "asymmetry": 0, "Vzz_axis": "along c (towards a neighbouring Sc)"}, "Ru2": {"isomer_shift_mm_per_s": -0.12, "quadrupole_coupling_mm_per_s": -0.25, "Vzz_1e21_V_per_m2": -3.23, "asymmetry": 0, "Vzz_axis": "along c (towards a neighbouring Sc)"}}, "mean_isomer_shift_mm_per_s": -0.14}, "structure": {"cell": {"a": 4.617, "c": 22.905}, "sites": [["Sc", "6c", 0, 0, 0.1161], ["Sc", "6c", 0, 0, 0.3694], ["Ru", "3a", 0, 0, 0], ["Ru", "6c", 0, 0, 0.2489], ["Sn", "3b", 0, 0, 0.5]], "relaxed_in": "r²SCAN", "starting_structure": "a calculated one from the Alexandria database"}, "ground_state": {"method": "r²SCAN", "program": "dft", "energy_above_hull_meV_per_atom": 7, "magnetic_order": "none"}, "notes_on_the_results": {"notes": ["By Löwdin's projections, Ru1's d orbitals hold 7.57 electrons, and dxy + dx²−y² − (dxz + dyz)/2 − dz² is +0.03, with z along the axis of Vzz; Ru2's d orbitals hold 7.56 electrons, and dxy + dx²−y² − (dxz + dyz)/2 − dz² is −0.01, with z along the axis of Vzz. These counts move charge from anions to cations, so they compare only between sites with like neighbours, and to about 0.03 electron. A positive imbalance makes Vzz more positive, but uneven p orbitals, which aren't counted, often outweigh it."]}, "run_times": {"this_property": ["r²SCAN single point with electric field gradients (8 atoms, 2,916 k-points): 15 s on 16 vCPUs (AMD EPYC).", "r²SCAN single point with electric field gradients (8 atoms, 1,372 k-points): 20 s on 4 vCPUs (AMD EPYC).", "r²SCAN single point (8 atoms, 784 k-points): 20 s on 4 vCPUs (AMD EPYC).", "Together these used 6.7 vCPU-minutes."]}}